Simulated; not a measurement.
{"formula": "Nb", "space_group": "Im-3m", "property": "relaxed structure and ground state", "method": {"name": "BLYP", "program": "dft", "in_general": "The crystal is relaxed with density functional theory in a plane-wave PAW code, using BLYP, a GGA functional, with spin. DFT starts from a learned potential's guess (PET-MAD or PET-OMat) where that lies near the starting structure, and from the starting structure too where the guess goes far. A few collinear magnetic orders are tried wherever a moment survives, and the relaxation keeps the starting symmetry unless such an order lowers it. All this is at 0 K, for perfectly ordered crystals, without zero-point energy, spin–orbit coupling, a Hubbard U or long-range dispersion forces."}, "values": {"volume_Å3_per_atom": 18.81, "density_g_per_cm3": 8.2, "formation_energy_eV_per_atom": 0.0, "band_gap_eV": 0.0, "magnetic_order": "none"}, "structure": {"cell": {"a": 3.351}, "sites": [["Nb", "2a", 0, 0, 0]], "relaxed_in": "BLYP", "starting_structure": "a measured one from the Crystallography Open Database", "before_relaxation": {"space_group": "Im-3m", "cell": {"a": 3.306}, "sites": [["Nb", "2a", 0, 0, 0]]}}, "measured": ["Measured at an unlisted temperature: a = 3.300 Å (Wyckoff, Crystal Structures, volume 1, 1963; COD 9008546). The relaxed volume is 4.7% larger.", "The calculation began from the structure of COD 1539041 (Roberge, Journal of the Less-Common Metals 40, 161, 1975)."], "notes_on_the_results": {"notes": ["Relaxed Nb: space group Im-3m, 1 atom in the primitive cell, 18.81 Å³ per atom, 8.20 g/cm³", "Neighbours: Nb has 14 Nb (8 at 2.90 and 6 at 3.35 Å).", "Formation energy: 0.000 eV per atom, from bcc Nb (space group Im-3m).", "Magnetism: no moments. No lower state came from starting with parallel or opposed spins.", "Band gap (BLYP): none, so it is a metal. The density of states at the Fermi level, averaged over about 0.1 eV, is 1.64 per eV per atom."]}, "run_times": {"this_calculation": ["BLYP single point, 7 runs: from 1 s (1 atom, 8×8×8 k-mesh, spin-polarised) to 5 s (1 atom, 15×15×15 k-mesh, spin-polarised, light settings) on 4 vCPUs (AMD EPYC), summing to 19 s.", "BLYP relaxation, 2 runs (1 atom): 2 s (17×17×17 k-mesh, 5 steps) and 4 s (23×23×23 k-mesh, 4 steps) on 4 vCPUs (AMD EPYC).", "BLYP single point with band energies (1 atom, 14×14×14 k-mesh, bands at 376 k-points): 1 s on 4 vCPUs (AMD EPYC).", "Together these used 1.7 vCPU-minutes."]}}